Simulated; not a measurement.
{"material": "amorphous Al₀.₅Y₀.₅O₁.₂₉N₀.₁₄ on Ge", "family": "amorphous insulators on silicon, germanium and other cubic channels", "design": {"channel": "Ge", "host": "Al", "guest": "Y", "share": 0.5, "nitrogen": 0.1}, "what": "one cell of amorphous Al₀.₅Y₀.₅O₁.₂₉N₀.₁₄", "formula": "Al23Y23N6O60", "method": "Quenched from the melt with the learned potential PET-MAD, which also gave the vibrations, and relaxed with its cell in r²SCAN (our DFT code). The gap with vibrations is from one snapshot, so its difference from the gap at rest is noisy. A gap is at Γ. It passes over one filled level for every 20 anions, and up to as many empty ones that are spread over fewer than ten atoms. The optical permittivity is from r²SCAN in VASP.", "check_against_measurements": {"summary": "This method failed its check, against internal photoemission from one group on 12 channels and photoemission from seven groups on silicon. Between channels, a change in the insulator's conduction edge over the channel's valence edge was 0.68 eV off (root mean square), where 0.5 was allowed and predicting no change gives 0.70. A change of insulator was 0.69 eV off for electrons, against 0.64, and 0.87 for holes, against 0.92. Without silica, both were about twice as far off as predicting no change. Against internal photoemission, the conduction edges of insulators other than silica lay 0.5 eV too low on silicon, on average, and 0.5 eV too high on germanium. Barriers for holes were 0.7 eV too high on average, and Al₂O₃'s and HfO₂'s on silicon 0.9 to 2.3 eV too high. Nine of the alloy channels weren't compared, SiGe among them. The channel's gap, which the barrier for electrons subtracts, is unchecked, as are the density, the permittivity and the bonds.", "properties": {}}, "caveats": ["By our own rule, a cell is partly crystallised if its cations' strongest Bragg peak is over half a perfect crystal's. Glassy ones have 0.15 to 0.4 of it, and some lie between.", "The hybrid's gaps of these glasses can miss those of real films by about 2 eV either way. Silica's is 9.9 eV against a measured 8.9 (Afanas'ev and Stesmans, 2000)."], "quench_ps": 13.8, "partly_crystallised": false, "density_g_cm3": 4.122, "optical_permittivity_zz": 3.482, "gap_ev": {"r2scan": 3.658, "hse06": 4.528, "dielectric_dependent_pbe0": 5.578, "dielectric_dependent_pbe0_with_vibrations": 5.56}, "cations": {"Al": {"anions_around": 4.217, "median_bond_angstrom": 1.803}, "Y": {"anions_around": 6.565, "median_bond_angstrom": 2.31}}, "largest_force_left_ev_angstrom": 0.022, "structure_from_learned_potential": {"lattice_angstrom": [[11.449, 0.0, 0.0], [0.0, 11.449, 0.0], [0.0, 0.0, 11.449]], "sites_fractional": [["O", 0.2602, 0.1913, 0.7318], ["O", 0.2525, 0.4012, 0.3246], ["O", 0.7103, 0.1605, 0.357], ["Al", 0.7094, 0.5086, 0.4533], ["O", 0.5589, 0.5052, 0.4332], ["Y", 0.2177, 0.8736, 0.6006], ["Al", 0.2739, 0.0104, 0.1139], ["O", 0.6276, 0.1234, 0.085], ["Y", 0.4776, 0.6484, 0.5383], ["Y", 0.444, 0.3863, 0.3339], ["Y", 0.1192, 0.5692, 0.5698], ["O", 0.4601, 0.3553, 0.6695], ["N", 0.8097, 0.2783, 0.11], ["O", 0.8198, 0.2781, 0.7125], ["O", 0.857, 0.5799, 0.0807], ["Y", 0.4424, 0.169, 0.6161], ["Al", 0.011, 0.0836, 0.5254], ["Y", 0.7016, 0.6722, 0.0312], ["O", 0.5584, 0.5796, 0.7081], ["Y", 0.0597, 0.0795, 0.2521], ["O", 0.6183, 0.1877, 0.7045], ["Al", 0.9134, 0.4128, 0.6929], ["Al", 0.2683, 0.1455, 0.4247], ["Al", 0.5249, 0.6707, 0.2278], ["O", 0.2075, 0.8209, 0.4061], ["O", 0.4221, 0.5574, 0.2012], ["O", 0.2033, 0.4143, 0.6752], ["O", 0.4406, 0.0464, 0.7847], ["Al", 0.4794, 0.6215, 0.8348], ["O", 0.6459, 0.7666, 0.5699], ["N", 0.7421, 0.8968, 0.3829], ["O", 0.5488, 0.0171, 0.5223], ["Al", 0.1456, 0.27, 0.6633], ["O", 0.452, 0.7716, 0.8495], ["N", 0.1176, 0.9686, 0.0969], ["O", 0.8228, 0.4649, 0.837], ["Y", 0.8823, 0.5821, 0.2747], ["O", 0.5911, 0.3092, 0.9408], ["Al", 0.1073, 0.7434, 0.3208], ["N", 0.9464, 0.2305, 0.3205], ["O", 0.6826, 0.663, 0.2482], ["Al", 0.9186, 0.5249, 0.9509], ["O", 0.9775, 0.3886, 0.5466], ["O", 0.7828, 0.6452, 0.4508], ["O", 0.0682, 0.6056, 0.3874], ["Y", 0.0227, 0.7913, 0.0557], ["Al", 0.0078, 0.7062, 0.773], ["Al", 0.9624, 0.3307, 0.1344], ["Al", 0.0643, 0.9714, 0.7905], ["N", 0.1297, 0.194, 0.5079], ["O", 0.0475, 0.2028, 0.0953], ["O", 0.215, 0.9538, 0.7854], ["Y", 0.1554, 0.4621, 0.8781], ["O", 0.5124, 0.7453, 0.3657], ["Al", 0.6514, 0.276, 0.0889], ["Y", 0.6608, 0.9497, 0.1404], ["O", 0.1274, 0.7243, 0.6744], ["O", 0.9943, 0.3952, 0.9898], ["Y", 0.2089, 0.5259, 0.1893], ["Y", 0.5871, 0.1142, 0.8977], ["O", 0.2623, 0.1129, 0.9792], ["O", 0.9989, 0.8555, 0.8655], ["O", 0.3925, 0.2344, 0.4397], ["O", 0.722, 0.9693, 0.6965], ["Y", 0.7579, 0.6371, 0.6848], ["Al", 0.2946, 0.0765, 0.828], ["O", 0.9803, 0.9796, 0.4104], ["O", 0.6063, 0.9275, 0.9454], ["O", 0.8147, 0.8355, 0.0518], ["O", 0.5421, 0.7669, 0.1044], ["O", 0.9593, 0.5661, 0.6864], ["Y", 0.3995, 0.9127, 0.3917], ["O", 0.0332, 0.3234, 0.7669], ["Al", 0.1069, 0.098, 0.0025], ["O", 0.258, 0.4364, 0.0336], ["Y", 0.9011, 0.2475, 0.8979], ["O", 0.8841, 0.779, 0.6975], ["O", 0.0341, 0.9766, 0.6383], ["Y", 0.6358, 0.3797, 0.7514], ["O", 0.5391, 0.3434, 0.1714], ["O", 0.5546, 0.5656, 0.9563], ["O", 0.3552, 0.5235, 0.8245], ["Y", 0.5401, 0.8921, 0.6861], ["Y", 0.0746, 0.3576, 0.3868], ["O", 0.859, 0.1065, 0.5713], ["N", 0.0392, 0.6228, 0.91], ["Al", 0.6763, 0.7514, 0.3986], ["O", 0.9607, 0.7874, 0.2693], ["Y", 0.7996, 0.8898, 0.8664], ["O", 0.7798, 0.1005, 0.8606], ["O", 0.3204, 0.5601, 0.567], ["O", 0.1528, 0.7061, 0.1781], ["O", 0.0304, 0.0979, 0.871], ["O", 0.7429, 0.4507, 0.5941], ["Al", 0.8165, 0.1764, 0.2388], ["Al", 0.8792, 0.9129, 0.3081], ["Y", 0.8198, 0.281, 0.4759], ["Al", 0.6372, 0.028, 0.3958], ["O", 0.309, 0.0292, 0.5157], ["Al", 0.7631, 0.1269, 0.7025], ["O", 0.3887, 0.9308, 0.0673], ["Y", 0.8378, 0.8999, 0.5655], ["O", 0.7162, 0.7221, 0.8491], ["O", 0.8555, 0.0262, 0.2051], ["O", 0.2599, 0.0748, 0.2753], ["Y", 0.4475, 0.4343, 0.0292], ["Al", 0.4777, 0.8444, 0.9828], ["O", 0.0232, 0.4467, 0.2178], ["O", 0.7914, 0.4296, 0.3551], ["Al", 0.3509, 0.4596, 0.6809], ["O", 0.4003, 0.8198, 0.5789], ["O", 0.5385, 0.9866, 0.2856]]}, "structure_after_r2scan": {"lattice_angstrom": [[11.421, -0.054, 0.076], [-0.054, 11.764, -0.096], [0.076, -0.096, 11.123]], "sites_fractional": [["O", 0.2625, 0.1903, 0.7325], ["O", 0.2498, 0.4233, 0.3442], ["O", 0.7117, 0.1571, 0.3611], ["Al", 0.7068, 0.5069, 0.4509], ["O", 0.5569, 0.5109, 0.4343], ["Y", 0.2183, 0.8713, 0.598], ["Al", 0.2693, 0.0091, 0.1134], ["O", 0.625, 0.1256, 0.09], ["Y", 0.4797, 0.6536, 0.5438], ["Y", 0.437, 0.3915, 0.3453], ["Y", 0.1284, 0.5656, 0.5623], ["O", 0.4649, 0.3528, 0.6644], ["N", 0.8051, 0.2789, 0.1072], ["O", 0.8209, 0.2817, 0.716], ["O", 0.8645, 0.5904, 0.0842], ["Y", 0.4457, 0.1672, 0.6141], ["Al", 0.0093, 0.0781, 0.5289], ["Y", 0.7047, 0.6724, 0.0336], ["O", 0.5621, 0.5767, 0.7081], ["Y", 0.0536, 0.0828, 0.2492], ["O", 0.622, 0.1883, 0.7026], ["Al", 0.9157, 0.4142, 0.6958], ["Al", 0.2668, 0.1374, 0.4249], ["Al", 0.5232, 0.6697, 0.2272], ["O", 0.2123, 0.8285, 0.3988], ["O", 0.4199, 0.5592, 0.2027], ["O", 0.2093, 0.4077, 0.6701], ["O", 0.4407, 0.0479, 0.783], ["Al", 0.4825, 0.6175, 0.839], ["O", 0.6477, 0.7702, 0.5718], ["N", 0.7399, 0.8939, 0.3768], ["O", 0.5502, 0.0147, 0.5268], ["Al", 0.1488, 0.2675, 0.6656], ["O", 0.4512, 0.7634, 0.8511], ["N", 0.112, 0.9705, 0.0932], ["O", 0.822, 0.4756, 0.835], ["Y", 0.8897, 0.5806, 0.2804], ["O", 0.5856, 0.3069, 0.9425], ["Al", 0.1078, 0.7531, 0.3164], ["N", 0.9436, 0.2359, 0.308], ["O", 0.6804, 0.6605, 0.2475], ["Al", 0.9214, 0.5262, 0.9527], ["O", 0.978, 0.3873, 0.5428], ["O", 0.779, 0.6424, 0.453], ["O", 0.0708, 0.6204, 0.3844], ["Y", 0.0226, 0.7867, 0.0529], ["Al", 0.0103, 0.702, 0.7666], ["Al", 0.9582, 0.329, 0.145], ["Al", 0.0639, 0.9664, 0.7899], ["N", 0.1265, 0.1864, 0.5075], ["O", 0.0416, 0.2047, 0.0838], ["O", 0.2152, 0.9547, 0.7836], ["Y", 0.1566, 0.4633, 0.8806], ["O", 0.5124, 0.746, 0.3669], ["Al", 0.6455, 0.2762, 0.093], ["Y", 0.6575, 0.9516, 0.1379], ["O", 0.1311, 0.7212, 0.6659], ["O", 0.9904, 0.3998, 0.9949], ["Y", 0.2065, 0.5347, 0.1984], ["Y", 0.5872, 0.1157, 0.8982], ["O", 0.2633, 0.1099, 0.9807], ["O", 0.999, 0.8517, 0.8631], ["O", 0.3837, 0.2342, 0.4382], ["O", 0.7247, 0.9716, 0.6979], ["Y", 0.7598, 0.6343, 0.684], ["Al", 0.2946, 0.076, 0.8256], ["O", 0.9761, 0.9825, 0.4047], ["O", 0.5994, 0.9297, 0.9401], ["O", 0.8101, 0.8371, 0.0558], ["O", 0.542, 0.7677, 0.1049], ["O", 0.9648, 0.5636, 0.6802], ["Y", 0.4036, 0.9094, 0.392], ["O", 0.0357, 0.325, 0.7686], ["Al", 0.1061, 0.0966, 0.9985], ["O", 0.2548, 0.4381, 0.041], ["Y", 0.9066, 0.2436, 0.906], ["O", 0.8861, 0.7739, 0.6921], ["O", 0.031, 0.9683, 0.6348], ["Y", 0.6381, 0.3783, 0.7539], ["O", 0.5329, 0.3439, 0.1786], ["O", 0.5583, 0.562, 0.9608], ["O", 0.3599, 0.5177, 0.8282], ["Y", 0.5419, 0.8938, 0.6918], ["Y", 0.0804, 0.3463, 0.3887], ["O", 0.8612, 0.1087, 0.5724], ["N", 0.0419, 0.6227, 0.9071], ["Al", 0.6768, 0.7492, 0.3967], ["O", 0.9615, 0.7918, 0.2659], ["Y", 0.7996, 0.8889, 0.8667], ["O", 0.7811, 0.1033, 0.8642], ["O", 0.3271, 0.5584, 0.5706], ["O", 0.155, 0.7095, 0.1715], ["O", 0.0306, 0.0943, 0.8637], ["O", 0.7429, 0.448, 0.5922], ["Al", 0.8108, 0.1741, 0.2324], ["Al", 0.8768, 0.9135, 0.2977], ["Y", 0.8192, 0.2842, 0.4761], ["Al", 0.6401, 0.0257, 0.3982], ["O", 0.3113, 0.0276, 0.5165], ["Al", 0.766, 0.1289, 0.7039], ["O", 0.3829, 0.9251, 0.072], ["Y", 0.8368, 0.896, 0.5637], ["O", 0.7131, 0.7279, 0.8483], ["O", 0.8519, 0.0286, 0.1994], ["O", 0.2541, 0.0783, 0.2709], ["Y", 0.445, 0.4351, 0.0336], ["Al", 0.4744, 0.8418, 0.9846], ["O", 0.025, 0.446, 0.2254], ["O", 0.7913, 0.4296, 0.3513], ["Al", 0.3567, 0.4547, 0.6794], ["O", 0.401, 0.8216, 0.581], ["O", 0.5391, 0.9885, 0.2865]]}, "run_times": ["r²SCAN and HSE06 on the channel's crystal in our DFT code (8 atoms): 44 s on 16 vCPUs (Intel Xeon).", "melt, quench and vibrations of the glass with PET-MAD, 6 runs (112 atoms): 2,210 to 2,856 s each on 4 vCPUs (AMD EPYC).", "r²SCAN relaxation of the glass in our DFT code, 6 runs (112 atoms): 178 to 834 s each on 16 vCPUs (AMD EPYC, Intel Xeon).", "levels of the glass in our DFT code, once with HSE06 and twice with dielectric-dependent PBE0, 6 runs (112 atoms): 197 to 397 s each on 16 vCPUs (AMD EPYC, Intel Xeon).", "melt and quench of the insulator on the channel with PET-MAD, 10 runs (239 atoms): 533 to 1,146 s each on 16 vCPUs (AMD EPYC, Intel Xeon).", "r²SCAN relaxation of the stack in our DFT code, 10 runs (239 atoms): 267 to 587 s each on 16 vCPUs (AMD EPYC, Intel Xeon)."]}